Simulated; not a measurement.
{"formula": "ErPO4", "space_group": "I4_1/amd", "property": "the electronic and static permittivities, Born charges and optical vibrations at Γ", "method": {"name": "the dielectric response, starting from the crystal as relaxed in PBEsol", "program": "our DFT code", "run_in": "PBEsol", "as_run": ["Our DFT code calculated the response to a field and the vibrations at Γ by perturbation theory in PBEsol, for the relaxed crystal."], "by_quantity": ["birefringence: PBEsol, of the electrons alone, at long wavelengths; in size", "refractive index: PBEsol, of the electrons alone, at long wavelengths"], "in_general": "Perturbation theory gives the electronic permittivity and, except in most magnets, the Born charges. Where it can't take the ground state's functional, another stands in. Harmonic vibrations give the ions' part. Against measurements, r²SCAN's electronic permittivity was typically 5% off (HSE06's 2%), at worst 31% high or 66% low, and the top frequency 3%. Across 120 crystals, r²SCAN's static permittivity was typically 4% off below 20, and 21% above. Our DFT code gives the electrons' response and force constants. A repeat uses VASP. Our own scripts take slopes where runs give only forces or Berry phases, impose symmetry and sum rules, find the modes, and apply Gonze and Lee's formulas.", "caveats": ["Our PAW files hold the 4f electrons of Er in the core, as those of a trivalent ion, so its 4f moments and levels are left out unless a method treats that shell by name."]}, "notes": ["Our DFT code calculated the response to a field and the vibrations at Γ by perturbation theory in PBEsol, for the relaxed crystal."], "structure": {"origin_choice": 2, "cell": {"a": 6.83, "c": 5.954}, "sites": [["Er", "4a", 0, 0.75, 0.125], ["P", "4b", 0, 0.25, 0.375], ["O", "16h", 0, 0.0734, 0.2121]], "relaxed_in": "PBEsol", "starting_structure": "a measured one from the Crystallography Open Database"}, "values": {"electronic_permittivity": 3.34, "static_permittivity": 8.9, "refractive_index": 1.828, "birefringence": 0.105, "lowest_optical_vibration_at_Γ_in_cm⁻¹": 113, "highest_vibration_at_Γ_without_the_longitudinal_shift_in_cm⁻¹": 1045, "highest_vibration_at_Γ_with_the_longitudinal_shift_in_cm⁻¹": 1167}, "notes_on_the_results": {"notes": ["Electronic permittivity ε∞, with the ions held: 3.21 in the plane of a and b and 3.60 along c, with a mean of 3.34. Well below the gap and above the vibrations, the mean gives a refractive index of 1.828, and the birefringence is 0.105, with the higher index for a field along c.", "Born charges in e, as means over directions: Er +3.94, P +3.72 (principal values +3.37, +3.37 and +4.42), O −1.91 (principal values −2.93, −1.80 and −1.02).", "Static permittivity, with the ions free and the cell held: 8.43 in the plane of a and b and 9.71 along c, with a mean of 8.85. Of the 5.51 that the ions add to the mean, 2.57 comes from the vibration at 200 cm⁻¹ (kinetic energy 50% O, 34% Er and 16% P), 1.62 from that at 267 cm⁻¹ (55% O, 35% Er and 10% P) and 0.56 from that at 971 cm⁻¹ (59% O and 41% P). The polar vibrations' mean frequency, weighted by what each adds and taken over inverse squares, is 246 cm⁻¹.", "Optical vibrations at Γ, without the longitudinal shift, run from 113 to 1045 cm⁻¹, and number 33. The lowest one's kinetic energy is 100% O, and the highest one's 61% O and 39% P. With the field that a long polar wave brings, the highest frequency in any direction is 1167 cm⁻¹, and that vibration's kinetic energy is 53% O and 47% P."]}, "run_times": {"this_calculation": ["Our DFT code, PBEsol DFPT Γ-point phonons, permittivity and Born charges with their ground state (12 atoms, 4×4×4 k-mesh): 1.9 min on 4 vCPUs (Intel Xeon)."]}}